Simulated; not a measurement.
{"molecule": "Fe(dmbd)(CO)3", "what": "The cross section and rate for the ionisation of tricarbonyl(2,3-dimethylbutadiene)iron by electrons, with its polarisability, in the gas", "formula": "C9H10FeO3", "ligands": {"dmbd": "2,3-dimethylbutadiene", "CO": "carbonyl"}, "about": "Each species is calculated as one molecule in vacuum, in its lowest form found. Molecules are chosen to fill series, and some have never been made.", "series": ["The ions of Fe(CO)3L (L neutral), in the gas", "The ions of Fe(dmbd)(CO)ₙ, in the gas"], "method": {"structure": "The lowest form found of the neutral, a singlet, from starts that the learned potential OrbMol-v2 proposed. It was relaxed in ωB97X-D3(BJ), in PySCF.", "cross_section": "The binary-encounter-Bethe (BEB) model of Kim and Rudd (Phys. Rev. A 50, 3954), a formula with no fitted constant, on the binding and kinetic energies of Hartree–Fock orbitals from PySCF 2.15.1. Those are in def2-TZVP. The level with the largest share (52%) of the orbital that ωB97X-D3(BJ)'s ion lacks is moved to ωB97M-V's vertical ionisation energy, as is any that lies above that, and the others keep Hartree–Fock's energies, which are often too deep. The rates depend strongly on those levels, so they're rougher than the peak. It's the total over all the ions that a collision gives, but leaves out excitation followed by autoionisation. Orbitals of like energies are listed together. Atoms beyond Ne have that basis uncontracted, and SBKJC core potentials, after Huo and Kim (Chem. Phys. Lett. 319, 576). Ionisation from those cores is left out.", "on_G₀W₀'s_levels": "The same sum, on ωB97X-D3(BJ)'s orbitals in that basis, with their binding energies from PySCF's G₀W₀ (density-fitted, by analytic continuation), and with no level moved. Each estimates a band of the photoelectron spectrum, without spin–orbit coupling, though beyond about 20 eV a real band often breaks up into satellites. Levels that DFT puts deeper than 40 eV only keep DFT's energies, and are marked so. A level's make-up is Löwdin's, in the free atoms' orbitals.", "dipole_and_polarisability": "ωB97M-V without its VV10 term, in PySCF, with all electrons in x2c-TZVPPall and diffuse functions. The polarisability is the electronic part alone, from the dipole in small static fields."}, "checks_against_measurements": ["On 1 measured peak cross section of a transition metal's compound, BEB on Hartree–Fock's levels is off by 0.30 Å² (2.0%), but that is too few to judge. BEB on G₀W₀'s levels is off by 9.7%.", "The rates, and the cross sections away from the peak, aren't checked.", "On 23 measured first photoelectron bands of transition metals' compounds (mostly closed shells), G₀W₀ is off by a mean of 0.25 eV (2.6%) and at most 0.7 eV, which passes the limit of 5% that was set beforehand. Their deeper levels aren't checked.", "On 16 measured polarisabilities (of hydrides, halides, three metallocenes and OsO4), ωB97M-V is off by a mean of 0.31 Å³ (3.6%), which passes the limit of 6% that was set beforehand, as do its trends. It had no case like this one, so this counts as unchecked."], "doubts": ["Some of these results are doubtful; see the notes after them."], "vertical_ionisation_energy_eV": {"ωB97M-V": 7.78, "PBE0-D3(BJ)": 7.83, "r²SCAN-D4": 8.0, "B2GP-PLYP-D3(BJ)": 8.64}, "Hartree–Fock_orbitals_[binding_eV,kinetic_eV,electrons]": [[7.8, 53.7, 2, "moved to the ionisation energy"], [9.4, 40.7, 2], [11.3, 50.5, 2], [12.3, 120.9, 2], [12.6, 124.7, 2], [13.3, 144.2, 2], [13.6, 53.1, 4], [14.3, 48.3, 2], [14.7, 37.9, 2], [14.9, 30.0, 2], [15.3, 29.6, 2], [16.1, 29.9, 2], [16.7, 38.0, 2], [17.2, 50.0, 4], [17.2, 55.9, 4], [17.9, 51.1, 8], [18.3, 50.8, 2], [18.5, 43.2, 2], [19.4, 50.1, 2], [22.1, 70.3, 4], [22.5, 44.5, 2], [22.9, 55.2, 2], [24.6, 38.6, 2], [26.1, 34.6, 2], [27.6, 37.5, 2], [30.8, 38.2, 2], [41.3, 77.5, 6], [74.4, 104.0, 6], [114.9, 56.5, 2], [306.9, 436.0, 18], [562.4, 794.4, 6]], "BEB_cross_section_Å²": {"8 eV": 0.0342, "10 eV": 0.449, "12 eV": 1.09, "15 eV": 2.45, "20 eV": 6.36, "30 eV": 13.9, "50 eV": 21.2, "70 eV": 23.6, "100 eV": 23.9, "200 eV": 20.2, "500 eV": 12.5, "1000 eV": 7.79}, "its_peak": {"eV": 89, "Å²": 24.0}, "BEB_rate_coefficient_for_Maxwellian_electrons_m³_per_s": {"kT = 2 eV": {"value": 6.2e-16, "with_the_methods'_highest_and_lowest_ionisation_energies": [4.6e-16, 6.2e-16]}, "kT = 3 eV": {"value": 4.1e-15, "with_the_methods'_highest_and_lowest_ionisation_energies": [3.5e-15, 4.1e-15]}, "kT = 5 eV": {"value": 2.5e-14, "with_the_methods'_highest_and_lowest_ionisation_energies": [2.3e-14, 2.5e-14]}, "kT = 10 eV": {"value": 1.4e-13, "with_the_methods'_highest_and_lowest_ionisation_energies": [1.3e-13, 1.4e-13]}}, "on_G₀W₀'s_levels": {"G₀W₀_levels_[binding_eV,kinetic_eV,electrons,make-up]": [[8.0, 83.8, 2, "45% C 2p, 35% Fe 3d"], [8.4, 127.3, 2, "63% Fe 3d"], [8.6, 154.7, 2, "80% Fe 3d"], [8.9, 95.4, 2, "43% Fe 3d, 40% C 2p"], [9.1, 98.9, 2, "45% Fe 3d, 44% C 2p"], [10.9, 40.8, 2, "74% C 2p"], [12.7, 37.3, 4, "69% C 2p, 26% H 1s"], [13.3, 37.6, 2, "72% C 2p, 21% H 1s"], [13.9, 31.0, 4, "59% C 2p, 34% H 1s"], [14.4, 34.5, 2, "57% C 2p, 28% H 1s"], [14.5, 60.0, 2, "33% C 2p, 21% C 2s"], [14.6, 64.6, 2, "32% O 2p, 25% C 2p"], [14.9, 43.3, 2, "46% C 2p"], [15.3, 53.1, 4, "64% O 2p, 31% C 2p"], [15.6, 36.7, 2, "64% C 2p"], [15.7, 52.5, 6, "56% O 2p, 34% C 2p"], [15.8, 47.1, 2, "44% C 2p, 43% O 2p"], [16.3, 49.2, 2, "36% O 2p, 36% C 2p"], [16.7, 36.9, 4, "53% C 2p"], [18.6, 71.4, 4, "52% O 2p"], [19.0, 57.5, 2, "30% O 2p, 29% C 2s"], [20.1, 38.3, 2, "37% C 2p, 34% C 2s"], [21.7, 40.0, 2, "51% C 2s, 29% H 1s"], [23.0, 35.3, 2, "43% C 2s, 28% C 2p"], [24.0, 38.7, 2, "57% C 2s, 21% C 2p"], [26.4, 39.1, 2, "69% C 2s"], [34.5, 78.6, 6, "57% O 2s"], [63.5, 103.5, 6, "98% Fe 3p", "DFT's"], [98.8, 56.2, 2, "94% Fe 3s", "DFT's"], [281.0, 435.4, 18, "99% C 1s", "DFT's"], [525.0, 793.7, 6, "100% O 1s", "DFT's"]], "BEB_cross_section_Å²": {"8 eV": 0.00372, "10 eV": 0.586, "12 eV": 1.49, "15 eV": 3.43, "20 eV": 8.99, "30 eV": 18.0, "50 eV": 26.1, "70 eV": 28.5, "100 eV": 28.6, "200 eV": 23.9, "500 eV": 14.7, "1000 eV": 9.13}, "its_peak": {"eV": 85, "Å²": 28.8}, "BEB_rate_coefficient_for_Maxwellian_electrons_m³_per_s": {"kT = 2 eV": 8.2e-16, "kT = 3 eV": 5.6e-15, "kT = 5 eV": 3.5e-14, "kT = 10 eV": 1.8e-13}, "agreement": "Its first level, at 7.96 eV, is 2% above ωB97M-V's vertical ionisation energy. Its peak is 20% above that on Hartree–Fock's levels, and its rate at kT = 3 eV is 37% above theirs."}, "in_ωB97M-V": {"dipole_moment_D": 2.42, "mean_polarisability_Å³": 20.9}, "atoms_in_ωB97X-D3(BJ)_Å": "Fe 0.000 0.000 0.000; C -1.745 -0.001 1.095; C -1.098 1.278 1.172; C -0.680 1.874 2.494; C -0.798 1.889 -0.080; C -0.035 3.186 -0.195; C -1.186 1.139 -1.241; H -1.825 -0.564 2.031; H -2.596 -0.150 0.426; H -0.611 1.092 3.265; H 0.288 2.391 2.441; H -1.437 2.602 2.831; H 0.734 3.298 0.581; H -0.732 4.037 -0.109; H 0.454 3.260 -1.177; H -0.812 1.502 -2.204; H -2.183 0.694 -1.303; C 0.935 -0.638 1.396; O 1.496 -1.039 2.307; C 1.479 0.473 -0.904; O 2.397 0.797 -1.503; C -0.468 -1.500 -0.841; O -0.826 -2.439 -1.385", "notes_on_the_results": {"doubts": ["The double hybrid lies 0.63 eV outside the other functionals' range for the vertical ionisation energy. Either side may be wrong, as where one determinant describes a species badly."]}, "run_times": ["ωB97X-D3(BJ) relaxations of a neutral species, with its vibrations, and its single points in four functionals and with spin–orbit coupling, and its ions at that structure, its Hartree–Fock orbitals and its dipole in small fields, in PySCF (23 atoms): 2,351 s on 16 vCPUs (AMD EPYC).", "ωB97X-D3(BJ) single points of a neutral and its cation, with the neutral's Hartree–Fock orbitals and G0W0 levels, in PySCF (23 atoms): 677 s on 16 vCPUs (AMD EPYC)."]}